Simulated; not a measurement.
{"step": "Al(CH3)* → Al* + CH3*", "face": "Ru(10-15)", "about": "Part of a network of reactions for the thermal atomic layer deposition of Ru on itself. The slab was cut from the crystal at rev-vdW-DF2's lattice (a = 2.711, c = 4.276 Å), and is 7.2 Å thick, with its lowest 50% of atoms held. It has narrow (0001) terraces, between steps of both close-packed sorts. In rev-vdW-DF2's tests of this slab with Cl, CO and an adatom, a finer k-mesh than the energies' moved an energy of adsorption by up to 0.01 eV (0.6%), a wider cell (where the site was the same) by 0.01 eV (0.6%), and more held layers by 0.13 eV (7.0%), where the percentages are of those energies' mean size.", "method": "Plane-wave PAW DFT in our DFT code. rev-vdW-DF2 made the structures and vibrations, from starts that learned potentials proposed, and r²SCAN+rVV10, optB88-vdW and RPBE are single points on those structures. optB88-vdW is close kin to rev-vdW-DF2, so their agreement shows little, and RPBE has no dispersion, so it binds large fragments too weakly. A star marks what is adsorbed. Each fragment is alone in its cell on a clean face, where a film that grows is crowded and rough. Energies are electronic, with no zero-point energy unless they say so. The slab is Ru80, with its lowest 40 atoms held, in a cell of 1.35 nm² by 22.5 Å, with a dipole correction. Its k-mesh is 2×2 shifted for structures and 3×3 for energies, which are extrapolated from a Gaussian smearing of 0.2 eV. Each energy had a search for lower electronic states. rev-vdW-DF2's also tested for a magnet, and the other methods have spin only where it found one. Wavenumbers are with the slab held still, so by the reduced mass the stretch of a bond to one of its atoms is too low, by up to about half where that atom is much the lighter. Reactants and products are each at their lowest found, and apart, from runs that aren't among those timed here. Atoms count as bonded within 1.22 times the sum of their covalent radii plus 0.1 Å, and hollows of different stacking aren't told apart.", "search": "The learned potential PET-MAD began 18 scans and 40 guesses with the bonds half made, and refined the lowest, which it also tried at 24 other places. Another learned potential climbed from 32 copies of the lowest tops. DFT tried 1 of the lowest paths, and a lower one may exist. Moves between sites and conformers are taken to be faster than the step. One calculator jumped between all these structures, which is the likely cause of any warning on its trajectory's energy.", "known_errors": ["Against 15 barriers of small molecules on Ru, Rh, Ir and NiAl, derived from measurements (three are those of functionals that match molecular beams, one of them RPBE), the mean absolute error was 0.41 eV (46% of the mean size) in rev-vdW-DF2, 0.50 (55%) in r²SCAN+rVV10, 0.35 (39%) in optB88-vdW and 0.16 (18%) in RPBE. On average rev-vdW-DF2 put the 7 from the gas 0.56 eV (77%) too low, the 5 splittings on the surface 0.29 eV (31%) too low and the 3 recombinations 0.28 eV (22%) too high. In rev-vdW-DF2, 29 differences between them of over 0.2 eV (0.87 on average) were 58% off, and 86% had the right sign. So rev-vdW-DF2 missed our pass mark (0.2 eV and 25%, with differences under 50% off and 85% right in sign). RPBE met it. Trends between faces are barely tested. No measured case had a halogen, a precursor or a large ligand, or was on Mo or a silicide.", "In all 26 whole reactions that were checked against tabulated enthalpies (of metal halides, carbonyls and RuO₄), all four methods put the way from the gaseous precursor to the film too far uphill, by a mean 1.6 to 1.9 eV a molecule (47% to 57% of the mean size). Their spread doesn't show this error, and how it's shared among the steps is unknown.", "A random 162 steps were searched again on PET-MAD alone, about three times as hard and from another seed. In rev-vdW-DF2 its top was over 0.1 eV lower (about 14% of a typical barrier) in 24, and that much higher in 11. Only 10 of the lower ones were converged saddles that lead to the products, and those were at most 0.5 eV lower.", "As a test of the program alone, VASP made r²SCAN+rVV10 single points on the same structures for 1099 steps of smaller fragments without spin. Its barriers differed from our DFT code's by a mean 0.004 eV (0.6% of their mean size), and by at most 0.03."], "outcome": "The top is a saddle that was converged on DFT's forces, with a negative curvature along its mode. DFT relaxations from its two sides gave the structures before and after it. Those could stop at 0.05 eV/Å, so either may be a shelf and no true minimum.", "top_above_the_reactants_eV": {"rev-vdW-DF2": 0.13, "r²SCAN+rVV10": 0.11, "optB88-vdW": 0.2, "RPBE": 0.36, "range": "0.25 eV, 125% of their mean size (0.09 eV without RPBE)"}, "reaction_energy_eV": {"rev-vdW-DF2": -0.36, "r²SCAN+rVV10": -0.42, "optB88-vdW": -0.28, "RPBE": -0.11, "range": "0.31 eV, 106% of their mean size (0.14 eV without RPBE)", "signs": "agree"}, "rates": {"about": "By transition-state theory, at kT/h over the highest in free energy of the top and the two sides, with no tunnelling, diffusion or count of equivalent paths. Where two fragments meet, a constant is per site, and is to be multiplied by both coverages. The adsorbate's atoms vibrate harmonically on a rigid slab, with imaginary modes and those under 50 cm⁻¹ raised to that, which understates the entropy of what is loosely bound.", "°C": [200, 300, 400], "forward": {"rev-vdW-DF2_zero_point_change_to_the_top_eV": -0.03, "rev-vdW-DF2_prefactor_over_the_top_at_300_°C_per_s": "4.0e+11", "log10_rate_constant_per_s": {"rev-vdW-DF2": [10.5, 10.7, 10.8], "r²SCAN+rVV10": [10.8, 10.9, 11.0], "optB88-vdW": [9.8, 10.1, 10.4], "RPBE": [8.1, 8.7, 9.2], "range": [2.7, 2.2, 1.8], "range_without_RPBE": [1.0, 0.8, 0.6]}}, "backward": {"rev-vdW-DF2_zero_point_change_to_the_top_eV": -0.01, "rev-vdW-DF2_prefactor_over_the_top_at_300_°C_per_s": "4.5e+12", "log10_rate_constant_per_s": {"rev-vdW-DF2": [7.4, 8.4, 9.0], "r²SCAN+rVV10": [7.1, 8.1, 8.8], "optB88-vdW": [7.6, 8.5, 9.1], "RPBE": [7.7, 8.6, 9.2], "range": [0.6, 0.5, 0.4], "range_without_RPBE": [0.5, 0.4, 0.3]}}}, "in_rev-vdW-DF2": {"apart": {"Al(CH3)*": "Al to 5 Ru", "Al*": "Al to 5 Ru", "CH3*": "C to 2 Ru; H to 1 Ru"}, "along_the_path": {"before": {"eV_against_the_top_on_the_structures_mesh": -0.02, "parting_Al1–C2_Å": 2.28, "bonded": "Al to 5 Ru; C to 1 Ru"}, "top": {"eV_against_the_top_on_the_structures_mesh": 0.0, "parting_Al1–C2_Å": 2.52, "bonded": "Al to 5 Ru; C to 1 Ru"}, "after": {"eV_against_the_top_on_the_structures_mesh": -0.41, "parting_Al1–C2_Å": 3.56, "bonded": "Al to 5 Ru; C to 2 Ru; H to 1 Ru"}}, "at_the_top": {"bonds_to_the_slab_Å": {"Al1–Ru(s)": [2.52, 2.54, 2.6, 2.63, 2.69], "C2–Ru(s)": [2.15]}, "own_bonds_Å": {"Al1–C2": 2.52, "C2–H3": 1.1, "C2–H4": 1.12, "C2–H5": 1.11}, "bader_charge_e": 0.97, "bader_charges_e": {"Al1": 1.35, "C2": -0.36, "H3": 0.04, "H4": -0.05, "H5": 0.0}, "work_function_eV": {"clean": 4.87, "with_it": 4.63}, "d_band_centre_of_the_bonded_atoms_when_clean_eV": -1.45, "largest_move_of_a_slab_atom_Å": 0.09, "wavenumbers_cm-1": "108i 103 192 193 214 276 412 551 603 1176 1339 1349 2771 2795 2982", "structure_Å": "Al1 0.00 0.00 0.56; C2 1.05 1.90 1.84; H3 1.87 1.69 2.55; H4 0.13 1.44 2.28; H5 0.80 2.98 1.86; Ru(s) 0.01 -1.44 -1.54; Ru(s) -0.30 1.35 -1.55; Ru(s) -2.37 -0.28 -0.69; Ru(s) 2.26 -1.17 -0.11; Ru(s) 1.98 1.58 -0.07"}}, "run_times": ["a search for a fragment's poses with the learned potential PET-MAD (85 atoms): 259 s on 16 vCPUs (Intel Xeon).", "a search for a step's saddles with the learned potential PET-MAD (85 atoms): 766 s on 16 vCPUs (AMD EPYC).", "rev-vdW-DF2 search for a saddle and its ends in our DFT code, with the learned potential PET-MAD choosing the steps (85 atoms): 586 s on 16 vCPUs (AMD EPYC).", "rev-vdW-DF2 relaxation of a slab in our DFT code (80 atoms): 45 s on 16 vCPUs (AMD EPYC).", "rev-vdW-DF2 single point on a slab in our DFT code, with a search for lower electronic states, 3 runs (80 to 85 atoms): 29 to 407 s each on 16 vCPUs (AMD EPYC).", "r²SCAN+rVV10 single point on a slab in our DFT code, with a search for lower electronic states, 2 runs (80 to 85 atoms): 156 to 228 s each on 16 vCPUs (AMD EPYC).", "optB88-vdW single point on a slab in our DFT code, with a search for lower electronic states, 2 runs (80 to 85 atoms): 54 to 76 s each on 16 vCPUs (AMD EPYC).", "RPBE single point on a slab in our DFT code, with a search for lower electronic states, 2 runs (80 to 85 atoms): 37 to 83 s each on 16 vCPUs (AMD EPYC, Intel Xeon).", "searches for saddles and their ends with a learned potential, and not DFT (85 atoms): 54 s on one shared H100.", "rev-vdW-DF2 force constants of an adsorbate by finite differences in our DFT code (85 atoms): 598 s on 16 vCPUs (AMD EPYC)."]}